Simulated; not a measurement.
{"formula": "Na3Pb2US6", "space_group": "C2/m", "property": "effective masses", "method": {"name": "r²SCAN without spin–orbit coupling or phonons, as the bare bands' conductivity masses, averaged over each edge's carriers at 300 K", "program": "The DFT code and BoltzTraP2 26.3.1"}, "notes": ["A carrier's mass is the harmonic mean over directions.", "The distance to the next band is the least at one k-point, among the states within 0.1 eV of the edge.", "The moments are held in their order, which a real crystal may have lost at 300 K. Another order, even of nearly the same energy, can halve or double a heavy mass.", "Values are capped at 50 mₑ. A heavier mass is only rough, and the interpolation's noise can make it far too light.", "In reality an actinide's 5f bands are much changed by spin–orbit coupling and by correlation, which are left out, so the figures for any edge that is made of them are only a rough guide.", "The remaining notes are on the crystal's structure and ground state.", "A partly filled 5f shell has several states in r²SCAN, and a calculation can end in one that is up to 0.1 eV per atom above the lowest, with another gap and another ranking of the magnetic orders.", "The ground state's moments on uranium are the spins alone, without the orbital moments that spin–orbit coupling brings. The real moments on uranium, and their order, may be quite different, or they may vanish.", "r²SCAN puts the filled 5f levels of uranium too high and the empty ones too low, so the real gap may be much wider than r²SCAN's.", "With spin–orbit coupling a gap in r²SCAN is usually too narrow, so it needn't be nearer the real one than the gap without.", "r²SCAN can choose the wrong magnetic order, or give one to a crystal that really has none."], "caution": "Some of these results are doubtful; see the notes after them.", "values": {"electron_mass_mₑ": 26, "electron_masses_by_direction_mₑ": {"along a": 14, "along b": 24, "normal to the ab plane": "over 50"}, "electron_density_of_states_mass_mₑ": 19, "effective_density_of_conduction_states_at_300_K_per_cm3": 2.1e+21, "distance_to_the_next_conduction_band_of_its_spin_eV": 0.0, "hole_mass_mₑ": 29, "hole_masses_by_direction_mₑ": {"along a": 20, "along b": 20, "normal to the ab plane": "over 50"}, "hole_density_of_states_mass_mₑ": 23, "effective_density_of_valence_states_at_300_K_per_cm3": 2.7e+21, "distance_to_the_next_valence_band_of_its_spin_eV": 0.01}, "structure": {"cell": {"a": 7.187, "b": 12.453, "c": 6.976, "beta": 110.39}, "sites": [["Na", "2a", 0, 0, 0], ["Na", "4g", 0, 0.3295, 0], ["Pb", "4h", 0, 0.1661, 0.5], ["U", "2d", 0, 0.5, 0.5], ["S", "4i", 0.2771, 0, 0.7298], ["S", "8j", 0.2298, 0.3491, 0.7359]], "relaxed_in": "r²SCAN", "starting_structure": "a calculated one from the Alexandria database"}, "ground_state": {"method": "r²SCAN", "program": "dft", "energy_above_hull_meV_per_atom": 0, "magnetic_order": "antiferromagnetic"}, "notes_on_the_results": {"notes": ["Electrons: 13.7 mₑ along a, 23.6 along b and 1100 normal to the ab plane, with a harmonic mean of 25.8. Their density-of-states mass, with all bands and valleys, is 19.2 mₑ. At the edge's own wavevector, the next band of its spin lies 0.05 eV higher. Among the states within 0.1 eV of the edge, that vertical distance falls to zero.", "Holes: 20.0 mₑ along a, 20.0 along b and 380 normal to the ab plane, with a harmonic mean of 29.2. Their density-of-states mass, with all bands and valleys, is 22.8 mₑ. At the edge's own wavevector, the next band of its spin lies 0.04 eV lower. Among the states within 0.1 eV of the edge, that vertical distance falls to about 0.01 eV.", "The magnetic cell is twice as large as the crystal's primitive cell. That folds the bands, so the next band can be the same one, brought from another wavevector."], "on_the_method": {"known_error": "We have no test on magnets or on bands as narrow as its electrons' and holes', whose masses depend strongly on the functional, and whose real carriers often hop as small polarons."}}, "run_times": {"this_property": ["r²SCAN single point with band energies, 6 runs (24 atoms, 80 k-points, spin-polarised): from 30 s (bands at 1 k-point) to 2.3 min (bands at 320 k-points) on 16 vCPUs (Intel Xeon), summing to 10 min.", "BoltzTraP2, band interpolation and Boltzmann transport (24 atoms, 28 bands, 509 irreducible k-points): 7 s on 4 vCPUs (Intel Xeon).", "Together these used 2.7 vCPU-hours."]}}